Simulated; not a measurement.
{"formula": "AlN", "space_group": "P6_3mc", "property": "infrared spectrum", "method": {"name": "r²SCAN, from the harmonic vibrations at Γ and the Born charges", "program": "dft", "known_error": "In our tests of r²SCAN on 200 measured infrared and Raman lines of 41 crystals, half of the frequencies were within 1.6% and nine in ten within 7%, soft ones worst, but no intensity was compared with a measurement."}, "notes": ["By symmetry, the optical modes are 2E2, seen in Raman spectra alone; A1 + E1, seen in both Raman and infrared spectra; and 2B1, seen in neither.", "The lines are at their harmonic, transverse frequencies. Stability away from Γ wasn't calculated. Intensities are areas, averaged over directions and for a mole of the formula as it's written. A relative one has the largest as 100, and is null where symmetry forbids the line. Brackets give the direction of the field that is absorbed. Only the main shares of the kinetic energy are given. A line with no motion named may still stretch bonds.", "The remaining notes are on the crystal's structure and ground state.", "The gap in r²SCAN is typically 20 to 30% too narrow, by our tests."], "caution": "The crystal's structure or ground state is in some doubt; see the notes after the results.", "structure": {"cell": {"a": 3.107, "c": 4.978}, "sites": [["Al", "2b", "1/3", "2/3", 0], ["N", "2b", "1/3", "2/3", 0.3816]], "relaxed_in": "r²SCAN", "starting_structure": "a measured one from the Crystallography Open Database"}, "values": {"infrared_active_lines": 2, "strongest_line_cm-1": 677, "its_intensity_km_per_mol": 1350, "total_intensity_km_per_mol": 2110, "highest_polar_longitudinal_frequency_cm-1": 924, "lines": [{"frequency_cm-1": 250, "symmetry": "E2", "relative_intensity": null, "raman_active": true, "kinetic_energy": "Al 71%, N 29%"}, {"frequency_cm-1": 559, "symmetry": "B1", "relative_intensity": null, "raman_active": false, "kinetic_energy": "Al 100%"}, {"frequency_cm-1": 621, "symmetry": "A1 (∥ c)", "relative_intensity": 56, "raman_active": true, "kinetic_energy": "N 66%, Al 34%", "motion": "stretches Al–N"}, {"frequency_cm-1": 664, "symmetry": "E2", "relative_intensity": null, "raman_active": true, "kinetic_energy": "N 71%, Al 29%", "motion": "stretches Al–N"}, {"frequency_cm-1": 677, "symmetry": "E1 (⊥ c)", "relative_intensity": 100, "raman_active": true, "kinetic_energy": "N 66%, Al 34%", "motion": "stretches Al–N"}, {"frequency_cm-1": 740, "symmetry": "B1", "relative_intensity": null, "raman_active": false, "kinetic_energy": "N 100%"}]}, "measured": ["Measured: zone-centre LO phonon 917 cm⁻¹ (wurtzite, E1, low temperature, first-order Raman scattering).", "Measured: zone-centre LO phonon 888 cm⁻¹ (wurtzite, A1, zero-pressure intercept of linear pressure fit, Raman scattering).", "Measured: zone-centre LO phonon 890 cm⁻¹ (hexagonal, single crystal, A1, infrared spectroscopy)."], "ground_state": {"method": "r²SCAN", "program": "dft", "energy_above_hull_meV_per_atom": 0, "magnetic_order": "none"}, "notes_on_the_results": {"notes": ["The measured lines, matched by symmetry and order, are as quoted by López-Apreza et al. (arXiv:0811.0380) and from Popov et al. (arXiv:2104.03738).", "The Born charges, as means over directions and each element's atoms, are 2.58 for Al and −2.58 for N.", "The remaining notes are on the crystal's structure and ground state.", "Only estimates put some other structures of this formula higher, so one may still be lower. They rest partly on a stored DFT result in the DFT code's r²SCAN, and partly on structures that a learned potential relaxed, and DFT didn't."]}, "run_times": {"this_property": ["r²SCAN DFPT Γ-point phonons, permittivity and Born charges with their ground state (4 atoms, 320 k-points, 384-point k-mesh for the field's response in a reduced basis): 82 s on 4 vCPUs (Intel Xeon)."]}}